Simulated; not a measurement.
{"formula": "Al5C3N", "space_group": "P6_3/mmc", "property": "elastic stiffness", "method": {"name": "r²SCAN, from the stresses under strains of about 1% with the atoms relaxed, at 0 K", "program": "dft", "known_error": "In our tests of r²SCAN on semiconductors and insulators without moments, the bulk modulus was typically 6% from the measured one (167 crystals), and the shear modulus 4%, mostly too high (57)."}, "notes": ["The constants are the independent ones, in Voigt's notation, with x along a and y in the plane of a and b.", "The first three moduli are a polycrystal's, as Hill's means of Reuss's and Voigt's bounds, and they give the sound speeds and the Debye temperature. The hydrostatic bulk modulus is a single crystal's, in the limit of zero pressure. The minimum conductivity is Cahill's estimate of what vibrations alone would carry in the same solid fully disordered, at high temperature, and isn't the crystal's.", "An elastically stable crystal can still have unstable vibrations.", "The remaining notes are on the crystal's structure and ground state.", "A measured crystal that otherwise matches it is reported with a distortion to a lower symmetry, which the calculated one lacks.", "The gap in r²SCAN is typically 20 to 30% too narrow, by our tests."], "structure": {"cell": {"a": 3.328, "c": 20.805}, "sites": [["Al", "2c", "1/3", "2/3", 0.25], ["Al", "4e", 0, 0, 0.1541], ["Al", "4f", "1/3", "2/3", 0.0479], ["C", "2a", 0, 0, 0], ["C", "4f", "1/3", "2/3", 0.1401], ["N", "2b", 0, 0, 0.25]], "relaxed_in": "r²SCAN", "starting_structure": "a calculated one from the Alexandria database"}, "values": {"bulk_modulus_GPa": 180, "shear_modulus_GPa": 124, "young_modulus_GPa": 303, "poisson_ratio": 0.22, "elastically_stable": true, "elastic_constants_GPa": {"C11": 350, "C12": 129, "C13": 80.5, "C33": 344, "C44": 131}, "density_g_per_cm3": 3.08, "hydrostatic_bulk_modulus_GPa": 180, "bulk_modulus_bounds_GPa": [180, 181], "shear_modulus_bounds_GPa": [124, 125], "universal_anisotropy_index": 0.06, "bulk_over_shear_modulus": 1.45, "young_moduli_along_x_y_z_GPa": [295, 295, 317], "linear_compressibilities_along_x_y_z_per_TPa": [1.73, 1.73, 2.09], "longitudinal_sound_speed_km_per_s": 10.6, "transverse_sound_speed_km_per_s": 6.36, "mean_sound_speed_km_per_s": 7.03, "debye_temperature_K": 939, "minimum_lattice_thermal_conductivity_W_per_m_K": 2.6}, "measured": ["Measured on Al5C3N (P63mc): density 3.039 g/cm³ (X-ray density, X-ray diffraction)."], "ground_state": {"method": "r²SCAN", "program": "dft", "energy_above_hull_meV_per_atom": 47, "magnetic_order": "none"}, "run_times": {"this_property": ["r²SCAN relaxation in a fixed cell for the elastic constants, 5 runs (18 atoms, 162 k-points): from 6 s (1 step) to 14 s (5 steps) on 16 vCPUs (AMD EPYC), summing to 55 s."]}}